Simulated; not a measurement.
{"formula": "Ag3CoF6", "space_group": "Immm", "property": "band gap under pressure", "method": {"name": "r²SCAN+U (U = 2.3 eV on Co), from cells of slightly less and more volume with the shape and atoms relaxed, at 0 K", "program": "dft", "known_error": "In our tests of r²SCAN on nine mostly stiff crystals without moments, the gap's dE/d ln V was on average 1.0 eV from the measured one and its dE/dP 7 meV per GPa, though a soft crystal's error per GPa can be many times that."}, "notes": ["The remaining notes are on the crystal's structure and ground state.", "r²SCAN+U puts Cu's and Ag's filled d levels too high, so such a compound's gap is typically 1 to 2 eV too narrow, and can close."], "caution": "Some of these results are doubtful; see the notes after them.", "values": {"gap_slope_with_pressure_meV_per_GPa": -82.2, "gap_slope_with_log_volume_eV": 4.53, "least_direct_gap_slope_with_log_volume_eV": 3.01, "hydrostatic_bulk_modulus_GPa": 55.1}, "structure": {"cell": {"a": 5.41, "b": 6.255, "c": 8.271}, "sites": [["Ag", "2a", 0, 0, 0], ["Ag", "4j", 0.5, 0, 0.2797], ["Co", "2c", 0.5, 0.5, 0], ["F", "4i", 0, 0, 0.2776], ["F", "8n", 0.2572, 0.295, 0]], "relaxed_in": "r²SCAN+U (U = 2.3 eV on Co)", "starting_structure": "a calculated one from the Open Quantum Materials Database"}, "ground_state": {"method": "r²SCAN+U", "program": "dft", "energy_above_hull_meV_per_atom": 92, "band_gap_eV": 1.26, "magnetic_order": "none"}, "notes_on_the_results": {"notes": ["With 2% less and more volume (steps of 0.02 in ln V), and the shape and atoms relaxed, the pressure changes by +1.18 and −1.03 GPa, which is a bulk modulus of 55.1 GPa. Each 1% of volume changes a by 0.38%, b by 0.28% and c by 0.34%.", "The r²SCAN+U gap changes by −89 meV when squeezed and by +92 meV when stretched, so dE/d ln V is 4.53 eV and dE/dP is −82.2 meV per GPa.", "The least direct gap changes by −58 meV when squeezed and by +63 meV when stretched, so its dE/d ln V is 3.01 eV and its dE/dP is −54.6 meV per GPa.", "A small strain leads to a lower energy, so the structure may be unstable, and these results are for it with its symmetry kept.", "The remaining notes are on the crystal's structure and ground state.", "The crystal's relaxation began in space group Fm-3m with 10 atoms in the primitive cell, and didn't keep that symmetry.", "The crystal lies 92 meV per atom above another structure of this formula, one from Alexandria in space group P2_1/c."]}, "run_times": {"this_property": ["r²SCAN+U relaxation in a fixed cell, 8 runs (10 atoms, 288 k-points): from 5 s (1 step) to 21 s (3 steps) on 16 vCPUs, summing to 95 s.", "r²SCAN+U single point with band energies, 3 runs (10 atoms, 288 k-points, bands at 53 k-points): 19 to 20 s each on 4 vCPUs (Intel Xeon), summing to 59 s.", "Together these used 29 vCPU-minutes."]}}